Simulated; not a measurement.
{"formula": "VPdAu", "space_group": "I4mm", "property": "electric field gradients and quadrupole couplings", "method": {"name": "r²SCAN", "program": "our DFT code", "known_error": "These runs use our DFT code's usual PAW data, as the ground state did."}, "notes": ["The gradients are for atoms at rest. Vzz is the tensor's principal value of largest size. A coupling is the size of eQVzz/h, for the isotope's tabulated quadrupole moment Q (Stone, IAEA, INDC(NDS)-0833, 2021).", "Spin–orbit coupling is left out, which can move the gradients at and beside Au. In our tests it moved some heavy elements' by next to nothing, and Bi's in Bi₂Se₃ by over half.", "The gradients are those of the magnetic state, whose order, uneven filling of the orbitals or slight distortion can give a site a gradient or an asymmetry that the structure's symmetry forbids. Where it makes a site's atoms differ, the largest is given. An NQR line leaves out the hyperfine field of that order, which would split it.", "The remaining notes are on the crystal's structure and ground state.", "r²SCAN can give a metal moments that are too large, or that the real one lacks, and can choose the wrong order.", "r²SCAN's large moments on V made several metals' volumes over 5% too large in our tests."], "caution": "Some of these results are doubtful; see the notes after them.", "values": {"sites": {"V": {"Vzz_1e21_V_per_m2": 0.52, "asymmetry": 0.76, "isotope": "51V", "quadrupole_coupling_size_MHz": 0.651, "highest_NQR_line_MHz": 0.131}, "Pd": {"Vzz_1e21_V_per_m2": 3.31, "asymmetry": 0.06, "isotope": "105Pd", "quadrupole_coupling_size_MHz": 52.8, "highest_NQR_line_MHz": 15.8}, "Au": {"Vzz_1e21_V_per_m2": 2.67, "asymmetry": 0.13, "Vzz_axis": "along c", "isotope": "197Au", "quadrupole_coupling_size_MHz": 35.3, "highest_NQR_line_MHz": 17.7}}}, "structure": {"cell": {"a": 2.827, "c": 11.675}, "sites": [["V", "2a", 0, 0, 0], ["Pd", "2a", 0, 0, 0.3463], ["Au", "2a", 0, 0, 0.6663]], "relaxed_in": "r²SCAN", "starting_structure": "a calculated one from the Alexandria database"}, "ground_state": {"method": "r²SCAN", "program": "our DFT code", "energy_above_hull_meV_per_atom": 25, "magnetic_order": "antiferromagnetic"}, "notes_on_the_results": {"notes": ["By Löwdin's projections in our DFT code, Au's d orbitals hold 9.66 electrons, and dxy + dx²−y² − (dxz + dyz)/2 − dz² is +0.02, with z along the axis of Vzz. These counts move charge from anions to cations, so they compare only between sites with like neighbours, and to about 0.03 electron. A positive imbalance makes Vzz more positive, but uneven p orbitals, which aren't counted, often outweigh it.", "The gradient at Pd is what is left of large parts that cancel. In our repeats of gradients over 0.3 × 10²¹ V/m² that passed our other checks, our DFT code's and VASP's sizes differed by over a quarter at 3 of 36 sites of Pd.", "The gradient at Au is less sure than the known error says. Those of linear gold(I) were 11 to 38% too small, and those of square-planar gold(III) up to 1.9 mm/s off, most of all where the measured one is near zero.", "At V and Pd, a coarser mesh of k-points may change the gradient by up to a quarter, or by 0.04 × 10²¹ V/m² where it is small.", "The remaining notes are on the crystal's structure and ground state.", "The crystal lies 25 meV per atom above another structure of this formula, one from Alexandria in space group C2/c.", "In its magnetic order, a distortion strains the crystal by up to 0.3%, which is averaged out in the structure that is given."]}, "run_times": {"this_property": ["Our DFT code, r²SCAN single point with electric field gradients (6 atoms, 4,200 k-points, spin-polarised): 88 s on 16 vCPUs (Intel Xeon).", "Our DFT code, r²SCAN single point with electric field gradients on a coarser k-mesh as a check (6 atoms, 2,112 k-points, spin-polarised): 3.1 min on 4 vCPUs (Intel Xeon).", "Our DFT code, r²SCAN single point (6 atoms, 900 k-points, spin-polarised): 1.7 min on 4 vCPUs (AMD EPYC).", "Together these used 43 vCPU-minutes."]}}